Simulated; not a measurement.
{"formula": "Zn2P4O12·8H2O", "space_group": "P-1", "property": "elastic stiffness", "method": {"name": "r²SCAN, from the stresses under strains of about 1% with the atoms relaxed, at 0 K", "program": "dft", "known_error": "In our tests of r²SCAN on semiconductors and insulators without moments, the bulk modulus was typically 6% from the measured one (167 crystals), and the shear modulus 4%, mostly too high (57)."}, "notes": ["The constants are the independent ones, in Voigt's notation, with x along a and y in the plane of a and b.", "The first three moduli are a polycrystal's, as Hill's means of Reuss's and Voigt's bounds, and they give the sound speeds and the Debye temperature. The hydrostatic bulk modulus is a single crystal's, in the limit of zero pressure. The minimum conductivity is Cahill's estimate of what vibrations alone would carry in the same solid fully disordered, at high temperature, and isn't the crystal's.", "An elastically stable crystal can still have unstable vibrations.", "The remaining notes are on the crystal's structure and ground state.", "A real form can lie above another if it is made at high pressure or temperature. DFT can also misrank two forms, as r²SCAN puts rutile above anatase, and hcp Co above bcc.", "The gap in r²SCAN is typically 20 to 30% too narrow, by our tests."], "caution": "The crystal's structure or ground state is in some doubt; see the notes after the results.", "structure": {"cell": {"a": 7.066, "b": 7.121, "c": 8.619, "alpha": 101.37, "beta": 106.2, "gamma": 96.43}, "sites": [["Zn", "1a", 0, 0, 0], ["Zn", "1g", 0, 0.5, 0.5], ["H", "2i", 0.0228, 0.3553, 0.7778], ["H", "2i", 0.1685, 0.5441, 0.26], ["H", "2i", 0.1997, 0.7724, 0.8679], ["H", "2i", 0.2527, 0.324, 0.0216], ["H", "2i", 0.2702, 0.1704, 0.8721], ["H", "2i", 0.3323, 0.8756, 0.0542], ["H", "2i", 0.4213, 0.6519, 0.1801], ["H", "2i", 0.4867, 0.4788, 0.712], ["P", "2i", 0.2703, 0.175, 0.4157], ["P", "2i", 0.34, 0.9054, 0.6302], ["O", "2i", 0.0452, 0.5605, 0.2872], ["O", "2i", 0.1679, 0.1314, 0.2351], ["O", "2i", 0.1729, 0.2227, 0.9225], ["O", "2i", 0.1975, 0.8133, 0.9826], ["O", "2i", 0.2143, 0.985, 0.4796], ["O", "2i", 0.2026, 0.7487, 0.6566], ["O", "2i", 0.2429, 0.3515, 0.5275], ["O", "2i", 0.395, 0.5221, 0.1971], ["O", "2i", 0.4461, 0.0705, 0.7771], ["O", "2i", 0.5082, 0.1949, 0.4521]], "relaxed_in": "r²SCAN", "starting_structure": "a calculated one from the Materials Project"}, "values": {"bulk_modulus_GPa": 38.0, "shear_modulus_GPa": 16.5, "young_modulus_GPa": 43.2, "poisson_ratio": 0.31, "elastically_stable": true, "elastic_constants_GPa": {"C11": 74.6, "C12": 27.7, "C13": 20.8, "C22": 59.1, "C23": 33.3, "C33": 55.2, "C44": 14.2, "C55": 21.1, "C66": 20.2, "C14": -0.1, "C15": -5.4, "C16": -6.9, "C24": 0.5, "C25": 4.9, "C26": -6.5, "C34": 8.5, "C35": 5.4, "C36": 1.3, "C45": -2.1, "C46": 0.8, "C56": 1.2}, "density_g_per_cm3": 2.44, "hydrostatic_bulk_modulus_GPa": 36.8, "bulk_modulus_bounds_GPa": [36.8, 39.2], "shear_modulus_bounds_GPa": [14.7, 18.2], "universal_anisotropy_index": 1.3, "bulk_over_shear_modulus": 2.3, "young_moduli_along_x_y_z_GPa": [56.3, 32.5, 29.1], "linear_compressibilities_along_x_y_z_per_TPa": [7.29, 7.36, 12.6], "longitudinal_sound_speed_km_per_s": 4.95, "transverse_sound_speed_km_per_s": 2.6, "mean_sound_speed_km_per_s": 2.91, "debye_temperature_K": 407, "minimum_lattice_thermal_conductivity_W_per_m_K": 1.3}, "ground_state": {"method": "r²SCAN", "program": "dft", "energy_above_hull_meV_per_atom": 22, "magnetic_order": "none"}, "notes_on_the_results": {"notes": ["The remaining notes are on the crystal's structure and ground state.", "The crystal lies 22 meV per atom above another structure of this formula, one from the Materials Project in space group P2_1/c."]}, "run_times": {"this_property": ["r²SCAN relaxation in a fixed cell for the elastic constants, 13 runs (42 atoms, 48 k-points): from 14 s (1 step) to 59 s (10 steps) on 16 vCPUs (AMD EPYC), summing to 8.0 min."]}}